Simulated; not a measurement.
{"formula": "Tl2PbHfSe4", "space_group": "C2/c", "property": "relaxed structure and formation energy", "method": {"name": "r²SCAN+rVV10", "program": "dft", "known_error": "On compounds with a large volume per atom in our tests, it missed measured formation enthalpies by 0.06 eV per atom and volumes by 1.7% on average. Its competing phases and elements may have used any of our builds. Put on one zero, their energies agreed within 0.13 meV per atom in nine of ten, but about one magnetic run in fifty ended in another state."}, "notes": ["A learned potential took the relaxation's first steps, and DFT finished it. No distortion of lower symmetry was looked for, except any that an order of spins or orbitals brings, so the crystal may be unstable against one.", "The values with spin–orbit coupling rest on a further run, with no atom moved. All the others leave it out. In our tests on four compounds of Pb, formation energies lay 0.12 eV per atom below measured enthalpies on average without the coupling, and 0.03 below with it.", "The hull is built from a list of measured and predicted phases of these elements, in the same method. Most of those were relaxed by a learned potential and then loosely by DFT, which in a few left the potential's cell as it was.", "In our tests the cohesive energies of 22 transition metals missed by 0.4 eV per atom on average, and a compound carries its elements' errors in proportion.", "Without spin–orbit coupling, which lowers free atoms of Tl, Pb, Bi and Po, the cohesive energy is too high.", "A label such as Se1 counts that element's sites, in the structure's order.", "Our list of phases has no other structure of this formula, so none was compared.", "Without spin–orbit coupling, the gap in r²SCAN+rVV10 of a compound of Pb, Bi or Po can be far wider than the real one, as it is in PbTe and Bi₂Te₃.", "With spin–orbit coupling a gap in r²SCAN+rVV10 is usually too narrow, so it needn't be nearer the real one than the gap without."], "structure": {"cell": {"a": 15.937, "b": 8.498, "c": 6.994, "beta": 109.15}, "sites": [["Tl", "8f", 0.248, 0.1261, 0.2282], ["Pb", "4e", 0, 0.8774, 0.25], ["Hf", "4e", 0, 0.3771, 0.25], ["Se", "8f", 0.0987, 0.3973, 0.0039], ["Se", "8f", 0.1088, 0.1582, 0.4667]], "relaxed_in": "r²SCAN+rVV10", "before_relaxation": {"source": "a measured one from the Crystallography Open Database", "space_group": "C2/c", "cell": {"a": 15.948, "b": 8.472, "c": 6.973, "beta": 109.12}, "sites": [["Tl", "8f", 0.2481, 0.126, 0.2286], ["Pb", "4e", 0, 0.8776, 0.25], ["Hf", "4e", 0, 0.3769, 0.25], ["Se", "8f", 0.0987, 0.397, 0.0036], ["Se", "8f", 0.1087, 0.1577, 0.4669]]}}, "values": {"formation_energy_eV_per_atom": -0.949, "energy_above_hull_meV_per_atom": 0, "cohesive_energy_eV_per_atom": 4.11, "band_gap_eV": 0.8, "gap_is_direct": false, "least_direct_gap_eV": 1.66, "density_g_per_cm3": 8.24, "volume_Å3_per_atom": 27.96, "magnetic_order": "none", "formation_energy_with_spin_orbit_eV_per_atom": -0.885, "band_gap_with_spin_orbit_eV": 0.53, "least_direct_gap_with_spin_orbit_eV": 1.48, "dimensions_of_bonding": 3, "is_polar": false, "nearest_neighbours_Å": {"Hf–Se": 2.65, "Pb–Se": 3.04, "Tl–Se": 3.15}, "neighbours": {"Tl": "6 Se at 3.15 to 3.38 Å [TlSe₆ octahedron, angles 71 to 110°]", "Pb": "6 Se (2 at 3.04 and 4 at 3.05 Å) [PbSe₆ octahedron, angles 77 to 102°]", "Hf": "6 Se (2 at 2.65, 2 at 2.69 and 2 at 2.73 Å) [HfSe₆ octahedron, angles 83 to 95°]", "Se1": "2 Hf at 2.69 and 2.73 Å (97° apart), 1 Pb at 3.04 Å and 3 Tl (1 at 3.20, 1 at 3.31 and 1 at 3.35 Å)", "Se2": "1 Hf at 2.65 Å, 2 Pb at 3.05 Å and 3 Tl (1 at 3.15, 1 at 3.20 and 1 at 3.38 Å)"}, "shortest_distances_of_other_pairs_Å": {"Tl–Tl": 3.84}, "lowest_mixture_of_other_formulas": [{"formula": "Tl2HfSe3", "space_group": "P2_1/m", "share_of_atoms": 0.75, "formation_energy_eV_per_atom": -1.028, "structure_is_from": "the Materials Project"}, {"formula": "PbSe", "space_group": "Fm-3m", "share_of_atoms": 0.25, "formation_energy_eV_per_atom": -0.669, "structure_is_from": "the Materials Project"}], "energy_above_that_mixture_meV_per_atom": -11}, "measured": ["Measured at an unlisted temperature: a = 15.948 Å, b = 8.472 Å, c = 6.973 Å and β = 109.12° (Sankar et al., Inorganic Chemistry, 2013; COD 4337052). The relaxed volume is 0.5% larger. In the measured cell, the relaxed fractional coordinates put every atom within 0.01 Å of its measured place.", "Measured: volume 27.82 Å³/atom (296 K, diffraction)."], "notes_on_the_results": {"notes": ["Through its 6 Se, Tl shares edges with 6 Tl, 3 Pb and 3 Hf, and corners with 3 Pb and 3 Hf. Through its 6 Se, Pb shares edges with 6 Tl, 2 Pb and 4 Hf, and corners with 6 Tl. Through its 6 Se, Hf shares edges with 6 Tl, 4 Pb and 2 Hf, and corners with 6 Tl.", "The formation energy is relative to hcp Tl, fcc Pb, hcp Hf and trigonal Se.", "The relaxed crystal is itself among the listed phases, one from the Materials Project, and the Materials Project or the COD lists a sample in its space group.", "No moments survive from a start with parallel spins.", "The band gap is indirect, from the zone-boundary point k = (1, 0, 0) to Γ. The least direct gap lies at the zone-boundary point k = (1, 0, 0). Here k is in the reciprocal axes of the conventional cell."]}, "run_times": {"relaxation_and_ground_state": ["r²SCAN+rVV10 single point, 3 runs (16 atoms): from 23 s (24 k-points, spin-polarised) to 36 s (128 k-points) on 4 vCPUs (Intel Xeon), summing to 84 s.", "r²SCAN+rVV10 relaxation (16 atoms, 48 k-points, 7 steps): 16 s on 16 vCPUs (Intel Xeon 6975P-C).", "r²SCAN+rVV10 relaxation (16 atoms, 100 k-points, 2 steps): 58 s on 4 vCPUs (Intel Xeon 6975P-C).", "r²SCAN+rVV10 single point with band energies, 2 runs (16 atoms, 60 k-points): 35 s (bands at 20 k-points) and 42 s (bands at 109 k-points) on 4 vCPUs.", "r²SCAN+rVV10+SOC single point with band energies (16 atoms, 30 k-points, bands at 10 k-points): 61 s on 4 vCPUs (Intel Xeon 6975P-C).", "r²SCAN+rVV10+SOC single point with band energies (16 atoms, 30 k-points, with a search for the band edges over many further k-points): 47 s on 16 vCPUs (Intel Xeon).", "Together these used 35 vCPU-minutes."]}}